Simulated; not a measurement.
{"formula": "LuPt2Be", "space_group": "Cmcm", "property": "relaxed structure and formation energy", "method": {"name": "r²SCAN", "program": "our DFT code", "known_error": "On alloys and other crystals with few anions or none in our tests, it missed measured formation enthalpies by 0.05 eV per atom and volumes by 1.5% on average. Its competing phases and elements may have used any of our builds. Put on one zero, their energies agreed within 0.13 meV per atom in nine of ten, but about one magnetic run in fifty ended in another state."}, "notes": ["A learned potential took the relaxation's first steps, and DFT finished it. No distortion of lower symmetry was looked for, except any that an order of spins or orbitals brings, so the crystal may be unstable against one.", "The values with spin–orbit coupling rest on a further run, with no atom moved. All the others leave it out. In our tests on six compounds, our DFT code and VASP differed by 0.01 eV per atom on average in the coupling's effect on the formation energy.", "The hull is built from a list of measured and predicted phases of these elements, in the same method. Most of those were relaxed by a learned potential and then loosely by DFT, which in a few left the potential's cell as it was.", "In our tests the cohesive energies of 22 transition metals missed by 0.4 eV per atom on average, and a compound carries its elements' errors in proportion.", "The states at the Fermi level are averaged over about 0.1 eV.", "A label such as Pt1 counts that element's sites, in the structure's order.", "The formation energy is relative to hcp Lu (ferromagnetic in r²SCAN, unlike the real metal; the moments lower that metal by about 25 meV per Lu atom), fcc Pt and hcp Be.", "Our list of phases has no other structure of this formula, so none was compared."], "structure": {"cell": {"a": 3.804, "b": 17.102, "c": 4.03}, "sites": [["Lu", "4c", 0, 0.1048, 0.25], ["Pt", "4c", 0, 0.4497, 0.25], ["Pt", "4c", 0, 0.7487, 0.25], ["Be", "4c", 0, 0.3203, 0.25]], "relaxed_in": "r²SCAN", "before_relaxation": {"source": "a guess, made by putting other elements into another crystal's structure, and relaxing or resizing it with learned potentials", "space_group": "Cmcm", "cell": {"a": 3.827, "b": 16.869, "c": 4.048}, "sites": [["Lu", "4c", 0, 0.1052, 0.25], ["Pt", "4c", 0, 0.4497, 0.25], ["Pt", "4c", 0, 0.7487, 0.25], ["Be", "4c", 0, 0.3195, 0.25]]}}, "values": {"formation_energy_eV_per_atom": -1.104, "energy_above_hull_meV_per_atom": 0, "cohesive_energy_eV_per_atom": 5.98, "band_gap_eV": 0.0, "states_at_fermi_level_per_eV_per_atom": 0.29, "unenhanced_sommerfeld_coefficient_mJ_per_K2_per_mol_of_atoms": 0.69, "density_g_per_cm3": 14.55, "volume_Å3_per_atom": 16.39, "magnetic_order": "none", "formation_energy_with_spin_orbit_eV_per_atom": -1.079, "band_gap_with_spin_orbit_eV": 0.0, "states_at_fermi_level_with_spin_orbit_per_eV_per_atom": 0.29, "dimensions_of_bonding": 3, "is_polar": false, "nearest_neighbours_Å": {"Pt–Be": 2.21, "Lu–Pt": 2.92}, "neighbours": {"Lu": "10 Pt at 2.92 to 3.26 Å and 4 Be at 3.05 Å", "Pt1": "1 Be at 2.21 Å, 2 Pt at 2.65 Å and 6 Lu (4 at 2.92 and 2 at 3.26 Å)", "Pt2": "4 Be (2 at 2.26 and 2 at 2.34 Å), 4 Pt at 2.77 Å and 4 Lu (2 at 3.11 and 2 at 3.22 Å) [distorted cuboctahedron]", "Be": "5 Pt (1 at 2.21, 2 at 2.26 and 2 at 2.34 Å) and 4 Lu at 3.05 Å"}, "shortest_distances_of_other_pairs_Å": {"Be–Be": 3.67, "Lu–Lu": 3.8}, "lowest_mixture_of_other_formulas": [{"formula": "Lu4Pt7Be2", "space_group": "Pbam", "share_of_atoms": 0.542, "formation_energy_eV_per_atom": -1.173, "structure_is_by_analogy": true}, {"formula": "Lu2Pt4Be3", "space_group": "Cmce", "share_of_atoms": 0.375, "formation_energy_eV_per_atom": -1.017, "structure_is_by_analogy": true}, {"formula": "PtBe", "space_group": "Pm-3m", "share_of_atoms": 0.083, "formation_energy_eV_per_atom": -0.765, "structure_is_by_analogy": true}], "energy_above_that_mixture_meV_per_atom": -24}, "notes_on_the_results": {"notes": ["The relaxed crystal is itself among the listed phases, one built by analogy with a form of NdPt₂Be.", "No lower state came from starting with parallel spins.", "Its electrons could fill whole bands, but these overlap the next by at least 1.84 eV."]}, "run_times": {"relaxation_and_ground_state": ["The learned potential PET-MAD, first guess at the structure, which DFT may not use (8 atoms): 14 s on 4 vCPUs (AMD EPYC).", "Our DFT code, r²SCAN single point, 5 runs (8 atoms): from 13 s (72 k-points, spin-polarised) to 27 s (720 k-points) on 4 vCPUs (Intel Xeon), summing to 98 s.", "Our DFT code, r²SCAN relaxation (8 atoms, 320 k-points, 6 steps): 7 s on 16 vCPUs (AMD EPYC).", "Our DFT code, r²SCAN single point with band energies (8 atoms, 360 k-points, bands at 292 k-points): 11 s on 16 vCPUs (Intel Xeon).", "Our DFT code, r²SCAN single point with density of states (8 atoms, 189 k-points, 1,512-point k-mesh for the density of states): 4 s on 16 vCPUs (AMD EPYC).", "Our DFT code, r²SCAN+SOC single point with density of states (8 atoms, 189 k-points, 1,512-point k-mesh for the density of states): 31 s on 16 vCPUs (Intel Xeon).", "Together these used 22 vCPU-minutes."]}}